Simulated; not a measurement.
{"formula": "CsBrO3", "space_group": "R3m", "property": "Seebeck coefficient against doping and temperature", "of": {"carriers": "electrons"}, "method": {"name": "Boltzmann equation at a constant relaxation time, on HSE06's bands with spin–orbit coupling, as our own script fitted them to its levels and r²SCAN's", "program": "The DFT code and BoltzTraP2 26.3.1", "known_error": "In our only tests with gaps over 1 eV in r²SCAN, on three oxides and TiCoSb, whose gaps reach 2.2 eV, it fell short of all 14 measured coefficients, typically by a third."}, "notes": ["BoltzTraP2 interpolated the bands from 108 k-points that symmetry leaves distinct, and misses further points near the edges by about 2 meV.", "Each mass is that of one parabolic band with as many electrons and the same conductivity or Seebeck coefficient.", "The values without an axis are for grains of all orientations side by side.", "While one sign of carrier conducts, the coefficient depends on how the relaxation time changes with energy, and not on its length. The second set of values has scattering in proportion to the density of states, which in doped crystals missed measurements by more, nearly always falling short, and sometimes had the wrong sign.", "Doping only moves the Fermi level in the static crystal's bands, which is crude at 10²¹ per cm³. Phonon drag and polarons are left out, and whether the crystal can be so doped or so heated isn't calculated.", "The remaining notes are on the crystal's structure and ground state.", "The gap in r²SCAN is typically 20 to 30% too narrow, by our tests."], "structure": {"cell": {"a": 6.514, "c": 8.23}, "sites": [["Cs", "3a", 0, 0, 0], ["Br", "3a", 0, 0, 0.468], ["O", "9b", 0.1344, 0.8656, 0.3848]], "relaxed_in": "r²SCAN", "starting_structure": "a calculated one from the Materials Project"}, "values": {"net_doping_per_cm3": [1e+18, 1e+19, 1e+20, 1e+21], "seebeck_coefficient_microvolt_per_K": {"300 K": [-486, -291, -125, -52], "600 K": [-601, -404, -222, -99], "900 K": [-679, -482, -292, -140]}, "seebeck_coefficient_with_scattering_by_density_of_states_microvolt_per_K": {"300 K": [-429, -235, -73, -21], "600 K": [-521, -324, -142, -39], "900 K": [-583, -386, -197, -63]}, "seebeck_coefficient_by_axis_microvolt_per_K": {"a": {"300 K": [-488, -293, -126, -51], "600 K": [-602, -405, -222, -99], "900 K": [-679, -482, -292, -140]}, "c": {"300 K": [-482, -288, -123, -52], "600 K": [-599, -403, -221, -99], "900 K": [-678, -481, -291, -140]}}, "conductivity_over_relaxation_time_1e18_per_ohm_m_s": {"300 K": [0.028, 0.28, 2.7, 23], "600 K": [0.026, 0.26, 2.5, 23], "900 K": [0.024, 0.24, 2.4, 22]}, "conductivity_over_relaxation_time_by_axis_1e18_per_ohm_m_s": {"a": {"300 K": [0.027, 0.27, 2.6, 23], "600 K": [0.025, 0.25, 2.5, 22], "900 K": [0.024, 0.24, 2.3, 21]}, "c": {"300 K": [0.03, 0.3, 2.8, 24], "600 K": [0.027, 0.27, 2.6, 24], "900 K": [0.025, 0.25, 2.5, 23]}}, "fermi_level_above_the_conduction_band_bottom_eV": {"300 K": [-0.08, -0.02, 0.07, 0.27], "600 K": [-0.22, -0.1, 0.03, 0.26], "900 K": [-0.4, -0.21, -0.02, 0.23]}, "conductivity_mass_in_electron_masses": {"300 K": [1.0, 1.0, 1.1, 1.2], "600 K": [1.1, 1.1, 1.1, 1.2], "900 K": [1.2, 1.2, 1.2, 1.3]}, "seebeck_mass_in_electron_masses": {"300 K": [0.94, 0.95, 1.0, 1.7], "600 K": [1.1, 1.2, 1.2, 1.8], "900 K": [1.4, 1.4, 1.5, 1.9]}, "highest_power_factor_over_relaxation_time_1e10_W_per_m_K2_s": {"300 K": 6.2, "600 K": 22, "900 K": 43}, "doping_at_that_power_factor_per_cm3": {"300 K": 9e+20, "600 K": 1e+21, "900 K": 1e+21}, "seebeck_coefficient_at_that_power_factor_microvolt_per_K": {"300 K": -56, "600 K": -99, "900 K": -140}, "with_a_coefficient_of_at_least_100_microvolt_per_K": {"highest_power_factor_over_relaxation_time_1e10_W_per_m_K2_s": {"300 K": 4.3, "600 K": 22}, "doping_at_that_power_factor_per_cm3": {"300 K": 2e+20, "600 K": 1e+21}, "seebeck_coefficient_at_that_power_factor_microvolt_per_K": {"300 K": -101, "600 K": -100}}, "gap_of_these_bands_eV": 5.54}, "ground_state": {"method": "r²SCAN", "program": "dft", "energy_above_hull_meV_per_atom": 135, "magnetic_order": "none"}, "notes_on_the_results": {"notes": ["The bands are r²SCAN's, corrected by a fit to HSE06's own levels at 80 k-points. Near the edges the fit misses a point that is left out of it by about 8 meV, on average.", "The bands have a gap of 5.54 eV, against a gap of 4.51 eV in r²SCAN with spin–orbit coupling.", "Within 0.3 eV of their bottom, the conduction bands have minima at the zone-boundary point k = (0, 0, 1.5) (one valley) and at the zone-boundary point k = (0, 0, 1.5) (one valley, 0.16 eV higher). Here k is in the reciprocal axes of the conventional cell. Valleys with a barrier of under 15 meV between them count as one.", "The highest power factor is sought among the dopings of 10¹⁷ to 10²¹ per cm³ that give the coefficient the carriers' own sign, and leave the Fermi level within 0.5 eV of the gap. At 600 and 900 K it is still rising at one of those limits. At 300 and 600 K its coefficient is under 100 μV/K in size, so the carriers' own conduction of heat would leave a poor thermoelectric."]}, "run_times": {"this_property": ["r²SCAN+SOC single point with band energies, 3 runs (5 atoms, 108 k-points): from 10 s (bands at 12 k-points) to 18 s (bands at 58 k-points) on 4 vCPUs (Intel Xeon), summing to 44 s.", "r²SCAN+SOC single point with band energies (5 atoms, 108 k-points, bands at 76 k-points): 11 s on 16 vCPUs (Intel Xeon).", "Gaussian-process model of a hybrid's correction to the bands, 4 runs: 1 to 3 s each on 4 vCPUs (AMD EPYC), summing to 8 s.", "HSE06+SOC single point with band energies, 3 runs (5 atoms, 54 k-points, light settings): from 46 s (bands at 28 k-points) to 2.1 min (bands at 20 k-points) on 16 vCPUs, summing to 3.9 min.", "BoltzTraP2, band interpolation and Boltzmann transport (5 atoms, 14 bands, 108 irreducible k-points): 10 s on 4 vCPUs (AMD EPYC).", "BoltzTraP2, band interpolation and search for valleys (5 atoms, 14 bands, 108 irreducible k-points): 4 s on 4 vCPUs (AMD EPYC).", "Together these used 70 vCPU-minutes."]}}